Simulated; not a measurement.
{"formula": "Sc4IrZnGa2", "space_group": "R-3m", "property": "orbital make-up of the electronic states", "method": {"name": "r²SCAN, with Löwdin's projections of the states", "program": "our DFT code", "known_error": "In our tests on 61 crystals, our DFT code and VASP agreed within 0.05 eV on a centre and 1 point on a share nine times in ten, but another choice of orbitals often changes a share by 10 to 60% of itself, and typically moves a centre by 0.1 eV, or by 0.3 for an early metal's d and 0.7 for a metal's p."}, "notes": ["Our DFT code projects the states on free atoms' orbitals, made orthogonal by Löwdin's method, and our own script averages over energy, so counts and shares are approximate.", "A shell's centre is the mean energy of the middle 80% of its filled states, over all its element's atoms, and its marks are the means around their 10% and 90% points. Its count includes its share of the bonds, so a formally empty shell has one too.", "In our tests against measurement (in arXiv:1505.05245 and arXiv:2007.11150), r²SCAN put the d states of Zn and Cd 1.6 to 3.2 eV too high.", "Energies are from the Fermi level, and states are counted down to −12 eV, or −17 for Sc 3d, Zn 3d, Ga 4s and Ga 4p. A shell may have gaps between its marks, so its centre is a mean and needn't be a level. Weight in a distant band can pull a mark far out, and the centre too.", "Densities of states are of both spins, and are converged to about 5%, except beside narrow peaks and in dips. Those at the Fermi level are averaged over about 0.1 eV, so beside a steep edge they take in its tail.", "The rest of the states lies in shells that aren't named, such as most elements' outer s, or in no orbital, as between the atoms. Most metals' empty p shells aren't projected on, so their neighbours' counts and shares take in part of that weight.", "The d shell of Sc is wide enough to take in part of the neighbours' states, so its weight in the filled states and at the Fermi level can be too high.", "These states are calculated without spin–orbit coupling, which would split Ir 5d."], "values": {"filled_shells": {"Sc 3d": {"electrons_per_atom": 1.9, "centre_eV": -2.21, "lower_mark_eV": -5.3, "upper_mark_eV": -0.4}, "Ir 5d": {"electrons_per_atom": 8.0, "centre_eV": -3.1, "lower_mark_eV": -3.8, "upper_mark_eV": -1.9}, "Zn 3d": {"electrons_per_atom": 9.9, "centre_eV": -7.5, "lower_mark_eV": -7.7, "upper_mark_eV": -7.3}, "Ga 4s": {"electrons_per_atom": 1.3, "centre_eV": -6.91, "lower_mark_eV": -8.2, "upper_mark_eV": -3.6}, "Ga 4p": {"electrons_per_atom": 2.8, "centre_eV": -2.62, "lower_mark_eV": -5.2, "upper_mark_eV": -0.9}}, "states_at_the_fermi_level_per_eV_per_atom": 0.42, "mean_states_per_eV_per_atom_in_ranges_from_the_fermi_level": {"−1.5 to 0 eV": 0.47, "−0.3 to 0 eV": 0.42, "0 to 0.3 eV": 0.41, "0 to 1.5 eV": 0.94}, "shares_at_the_fermi_level_percent": {"Sc 3d": 58, "Ir 5d": 14, "Ga 4p": 12, "Ga 4s": 2, "the rest": 13}, "states_at_the_fermi_level_per_eV_per_atom_of_its_element": {"Sc 3d": 0.48, "Ir 5d": 0.48, "Zn 3d": 0.009, "Ga 4s": 0.04, "Ga 4p": 0.19}}, "structure": {"cell": {"a": 4.676, "c": 22.815}, "sites": [["Sc", "6c", 0, 0, 0.1213], ["Sc", "6c", 0, 0, 0.3722], ["Ir", "3a", 0, 0, 0], ["Zn", "3b", 0, 0, 0.5], ["Ga", "6c", 0, 0, 0.2462]], "relaxed_in": "r²SCAN", "starting_structure": "a calculated one from the Alexandria database"}, "ground_state": {"method": "r²SCAN", "program": "our DFT code", "energy_above_hull_meV_per_atom": 22, "magnetic_order": "none"}, "notes_on_the_results": {"notes": ["Within 1.5 eV of the Fermi level the density of states, per eV and atom and averaged over about 0.1 eV, is highest (1.62) at +1.15 eV. Within 1.5 eV of the Fermi level it is lowest (0.38) at −0.35 eV."]}, "run_times": {"this_property": ["Our DFT code, r²SCAN single point with density of states (8 atoms, 9×9×9 k-mesh, 17×17×17 k-mesh for the density of states): 26 s on 16 vCPUs (AMD EPYC)."]}}